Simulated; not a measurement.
{"formula": "ZnInSnS4", "space_group": "Imma", "property": "Mössbauer parameters", "of": {"nucleus": "119Sn"}, "method": {"name": "r²SCAN", "program": "dft", "known_error": "In our tests its isomer shifts missed 27 measured ones by 0.12 mm/s on average, and its splittings were typically a quarter off, and too large for tin(II)."}, "notes": ["The parameters are for atoms at rest. Velocities are for the γ ray of 23.87 keV. The splitting has the sign of eQVzz, for the excited level's tabulated quadrupole moment Q of −132 mb (Stone, IAEA, INDC(NDS)-0833, 2021).", "The isomer shift is against CaSnO₃ or SnO₂, from the density at the nucleus by a straight line that is fitted to the measured shifts of 27 sites. How well it ranks similar crystals hasn't been tested.", "Spin–orbit coupling is left out, which can move the gradients at and beside In and Sn. In our tests it moved some heavy elements' by next to nothing, and Bi's in Bi₂Se₃ by over half."], "values": {"sites": {"Sn": {"isomer_shift_mm_per_s": 2.69, "quadrupole_splitting_mm_per_s": -0.06, "Vzz_1e21_V_per_m2": 0.67, "asymmetry": 0.05, "Vzz_axis": "at 71° to its shortest bond (to S)"}}}, "structure": {"cell": {"a": 7.47, "b": 7.651, "c": 10.81}, "sites": [["Zn", "4e", 0, 0.25, 0.6283], ["In", "4a", 0, 0, 0], ["Sn", "4c", 0.25, 0.25, 0.25], ["S", "8h", 0, 0.0011, 0.7558], ["S", "8i", 0.2422, 0.25, 0.0013]], "relaxed_in": "r²SCAN", "starting_structure": "a calculated one from the Alexandria database"}, "ground_state": {"method": "r²SCAN", "program": "dft", "energy_above_hull_meV_per_atom": 87, "magnetic_order": "none"}, "notes_on_the_results": {"notes": ["By Löwdin's projections, Sn's valence shell holds 1.55 s and 1.80 p electrons, of which the p orbital along the axis of Vzz holds 0.60 electrons, and the two across it 0.60 each on average. These counts move charge from anions to cations, so they compare only between sites with like neighbours, and to about 0.03 electron. In our tests an imbalance of under 0.2 electron followed the gradient poorly. In a few test crystals an s electron was worth about +3.6 mm/s of shift, and a p electron −0.4."]}, "run_times": {"this_property": ["r²SCAN single point with electric field gradients, 2 runs (14 atoms): 9 s (300 k-points) and 17 s (576 k-points) on 16 vCPUs (AMD EPYC).", "r²SCAN single point (14 atoms, 300 k-points): 12 s on 16 vCPUs (AMD EPYC).", "Together these used 10 vCPU-minutes."]}}